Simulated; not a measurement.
{"formula": "Np2O2Se", "space_group": "P-3m1", "property": "band gap", "method": {"name": "HSE06, without phonons or spin–orbit coupling", "program": "dft", "known_error": "We have no test on such magnets, and in our tests on four magnetic dioxides of actinides HSE06 missed the measured gap by 0.3 eV on average."}, "notes": ["Whether the gap is direct is judged in the zone of the magnetic cell, which is twice as large as the crystal's primitive cell and folds its bands.", "Spin–orbit coupling, which is left out, splits a partly filled f shell, and may change this gap markedly.", "The remaining notes are on the crystal's structure and ground state.", "A partly filled 5f shell has several states in r²SCAN, and a calculation can end in one that is up to 0.1 eV per atom above the lowest, with another gap and another ranking of the magnetic orders.", "The ground state's moments on neptunium are the spins alone, without the orbital moments that spin–orbit coupling brings. The real moments on neptunium, and their order, may be quite different, or they may vanish.", "r²SCAN puts the filled 5f levels of neptunium too high and the empty ones too low, so the real gap may be much wider than r²SCAN's, as it was by 1.5 to 2 eV in our tests of three dioxides.", "r²SCAN can choose the wrong magnetic order, or give one to a crystal that really has none."], "caution": "The crystal's structure or ground state is in some doubt; see the notes after the results.", "values": {"band_gap_eV": 1.97, "gap_type": "indirect", "least_direct_gap_eV": 2.01, "band_gap_with_spin_orbit_eV": null}, "structure": {"cell": {"a": 3.962, "c": 7.075}, "sites": [["Np", "2d", "1/3", "2/3", 0.2875], ["O", "2d", "1/3", "2/3", 0.6236], ["Se", "1a", 0, 0, 0]], "relaxed_in": "r²SCAN", "starting_structure": "a calculated one from the Alexandria database"}, "ground_state": {"method": "r²SCAN", "program": "dft", "energy_above_hull_meV_per_atom": 0, "band_gap_eV": 0.92, "band_gap_with_spin_orbit_eV": 0.68, "magnetic_order": "antiferromagnetic", "kind_of_order_is_decided_in_this_method": false}, "notes_on_the_results": {"notes": ["HSE06 with spin–orbit coupling isn't set up here for magnets. The change that the coupling makes in r²SCAN would leave a gap of 1.74 eV, but what it does to this partly filled shell there needn't hold in HSE06.", "The remaining notes are on the crystal's structure and ground state.", "In its magnetic order, a distortion strains the crystal by up to 0.4% and shifts atoms by up to 0.02 Å, which is averaged out in the structure that is given.", "Its orders lie further apart than couplings of spins could put them, mostly by their fillings of the 5f orbitals, so the order is in doubt."]}, "run_times": {"this_property": ["HSE06 single point with band energies, with its SCF unconverged, 2 runs (10 atoms, 48 k-points, bands at 9 k-points, spin-polarised): 2.7 to 2.8 min each on 16 vCPUs (Intel Xeon).", "PBEsol+U single point, 2 runs (10 atoms, 18 k-points, spin-polarised): 17 s to 1.8 min each on 4 vCPUs (Intel Xeon).", "PBEsol+U search for the lowest filling of the orbitals (10 atoms, 18 k-points, spin-polarised, light settings): 5.1 min on 4 vCPUs (Intel Xeon).", "HSE06 single point with band energies (10 atoms, 48 k-points, bands at 9 k-points, spin-polarised): 6.2 min on 16 vCPUs (AMD EPYC).", "Together these used 3.6 vCPU-hours."]}}